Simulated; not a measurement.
{"formula": "Ca2CuFeO3S", "space_group": "P4/nmm", "property": "vacancy", "of": {"defect": "S vacancy", "charge": 0}, "method": {"name": "r²SCAN supercell, relaxed in a fixed cell", "program": "dft", "known_error": "In 25 pure metals the vacancy's energy was 0.3 eV from the measured one on average and up to 1.1 eV off, and five vacancies other than O's in compounds with a gap were 0.2 to 1.1 eV too low; no alloy or metallic compound was checked, and of magnetic compounds only two oxides, whose O vacancies were 0.3 and 0.9 eV too high."}, "notes": ["It is in an antiferromagnetic supercell of 128 atoms that repeats every 10.7 Å.", "In the compound the chemical potential of S is at most its element's, and wherever it is lower, the vacancy costs less by as much.", "Only the neutral defect was calculated, though in a crystal with a gap a charged one may cost less.", "The remaining notes are on the crystal's structure and ground state.", "r²SCAN can choose the wrong magnetic order, or give one to a crystal that really has none."], "caution": "Some of these results are doubtful; see the notes after them.", "structure": {"origin_choice": 2, "cell": {"a": 3.8, "c": 14.951}, "sites": [["Ca", "2c", 0.25, 0.25, 0.1894], ["Ca", "2c", 0.25, 0.25, 0.4137], ["Cu", "2a", 0.75, 0.25, 0], ["Fe", "2c", 0.25, 0.25, 0.6893], ["O", "2c", 0.25, 0.25, 0.5629], ["O", "4f", 0.75, 0.25, 0.2877], ["S", "2c", 0.25, 0.25, 0.9027]], "relaxed_in": "r²SCAN", "starting_structure": "a calculated one from the Materials Project"}, "values": {"formation_energy_with_its_atom_put_in_its_element_eV": 2.95, "the_same_with_no_atom_moved_eV": 3.39, "element_as": "orthorhombic S₈ (space group Fddd)", "change_of_net_moment_muB": 0.0}, "ground_state": {"method": "r²SCAN", "program": "dft", "energy_above_hull_meV_per_atom": 15, "magnetic_order": "antiferromagnetic"}, "notes_on_the_results": {"notes": ["Relaxing moves the nearest atoms: 4 Cu by 0.23 Å inwards.", "The crystal's gap in r²SCAN is 1.07 eV, and the vacancy leaves no level deep in it, and no free electrons or holes. Its filled levels lie in the valence band or near it, so any electrons that it frees lie that low, which doesn't rule out a deep donor.", "A learned potential (PET-OMat) finds the crystal itself ready to distort, which may be its own error, so DFT started from the undistorted crystal. Other minima weren't looked for, and one may be lower.", "The remaining notes are on the crystal's structure and ground state.", "Without a U, the gap in r²SCAN of a compound with moments on an open d shell can be several times too narrow."]}, "run_times": {"this_property": ["The learned potential PET-OMat, relaxations of a supercell with a vacancy (127 atoms, 1 defect position): 2.4 min on 16 vCPUs (AMD EPYC).", "r²SCAN relaxation in a fixed cell, 2 runs (4 k-points, spin-polarised): 99 s (128 atoms, 5 steps) and 2.1 min (127 atoms, 7 steps) on 16 vCPUs (Intel Xeon).", "r²SCAN single point, 3 runs (spin-polarised): from 23 s (32 atoms, 32 k-points) to 98 s (127 atoms, 8 k-points) on 16 vCPUs (Intel Xeon), summing to 3.6 min.", "r²SCAN single point (32 atoms, 16 k-points, spin-polarised): 40 s on 4 vCPUs (Intel Xeon).", "Together these used 2.6 vCPU-hours.", "Its runs, timed or not, include those on the perfect crystal, but not any shared ones behind its element's energy."]}}